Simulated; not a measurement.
{"series": "on bare monoclinic HfO₂(-111): SiMe₃L dissociates at its bond to L", "what_changes": "the ligand L", "about": "These values are gathered from the members' own records, and the series may have further members that aren't given here. A pair of members is compared in the methods that have both. The methods disagree on it if two put it in opposite orders, each by more than any stated margin, and it's otherwise too close to tell if one is within that margin. Signs are counted likewise. A percentage is null where the mean size is within the margin. Agreement between methods doesn't show that they're right.", "quantities": [{"quantity": "the adsorption energy, in eV", "methods_and_checks": ["Plane-wave PAW DFT on slabs in the DFT code, with no zero-point terms. A learned potential proposed the structures, r²SCAN+rVV10 converged them, and any other method is a single point on those. This sort of step missed our check against measurements. Against 2 measured activation energies of water's and methanol's sticking on Si(001), with zero-point terms added, r²SCAN+rVV10 was off by 0.45 eV on average (123% of their mean size), and too low in each. On the same structures the error was 0.27 eV (74%) in HSE06-D3(BJ), 0.33 eV (92%) in rev-vdW-DF2, 0.15 eV (40%) in RPBE. An apparent activation energy of sticking is only a rough measure of the saddle's energy from the gas. No precursor was checked. RPBE has no dispersion term, so can put a state that dispersion binds, as it does a large adsorbed molecule, far too high. The methods' agreement is therefore also counted without it."], "members": [{"member": "Cl", "note": "Its own record lists a doubt.", "r²SCAN+rVV10": -0.85, "HSE06-D3(BJ)": -0.99, "rev-vdW-DF2": -0.7, "RPBE": 0.21, "ωB97M-V": -0.91}, {"member": "NMe₂", "r²SCAN+rVV10": -1.4, "HSE06-D3(BJ)": -1.48, "rev-vdW-DF2": -1.13, "RPBE": 0.31, "ωB97M-V": -1.51}], "agreement": {"margin": 0.03, "all methods but RPBE": {"on_each_member's_sign": {"agree": 2, "disagree": 0}, "on_each_pair's_order": {"agree": 1, "disagree": 0}}, "all methods": {"on_each_member's_sign": {"agree": 0, "disagree": 2}, "on_each_pair's_order": {"agree": 0, "disagree": 1}}, "HSE06-D3(BJ) against r²SCAN+rVV10": {"on_each_member's_sign": {"agree": 2, "disagree": 0}, "on_each_pair's_order": {"agree": 1, "disagree": 0}, "mean_difference": -0.11, "mean_absolute_difference_as_percent_of_the_mean_size": 9.8, "mean_absolute_difference_in_changes_between_members_as_percent_of_their_mean_size": 10.9}, "rev-vdW-DF2 against r²SCAN+rVV10": {"on_each_member's_sign": {"agree": 2, "disagree": 0}, "on_each_pair's_order": {"agree": 1, "disagree": 0}, "mean_difference": 0.21, "mean_absolute_difference_as_percent_of_the_mean_size": 18.7, "mean_absolute_difference_in_changes_between_members_as_percent_of_their_mean_size": 21.8}, "ωB97M-V against r²SCAN+rVV10": {"on_each_member's_sign": {"agree": 2, "disagree": 0}, "on_each_pair's_order": {"agree": 1, "disagree": 0}, "mean_difference": -0.085, "mean_absolute_difference_as_percent_of_the_mean_size": 7.6, "mean_absolute_difference_in_changes_between_members_as_percent_of_their_mean_size": 9.1}, "RPBE against r²SCAN+rVV10": {"on_each_member's_sign": {"agree": 0, "disagree": 2}, "on_each_pair's_order": {"agree": 0, "disagree": 1}, "mean_difference": 1.39, "mean_absolute_difference_as_percent_of_the_mean_size": 123.1, "mean_absolute_difference_in_changes_between_members_as_percent_of_their_mean_size": 118.2}}}]}